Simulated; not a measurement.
{"film": "amorphous Ga–Zn oxide (Ga:Zn = 1:5)", "defect": "an oxygen vacancy", "method": "Plane-wave PAW DFT in VASP 6.6.1, with the potentials In_d, Ga_d_GW, Zn, O and H, at 450 eV, in a periodic amorphous cell of about 72 metal atoms, made self-consistent at the one k-point (¼, ¼, ¼). Each run begins with a rough one in PBEsol, which in a charged cell gives a BRMIX warning, as it starts from neutral atoms. Every run is a single point at a structure that r²SCAN relaxed in our DFT code, in a cell that a learned potential had quenched. A defect's structure is a minimum from a search about one site. It needn't be the lowest there, nor its charge the stable one. The cell has one defect for about 100 O, and a uniform background cancels any charge. Its O are matched to the perfect film's by the least movement, which also names any vacant site, and a distance from the defect is from the nearest of that site and its H. The O K edge is the absorption of X-rays by one O's 1s electron, in the dipole approximation, as the mean of three polarisations. The cell is made self-consistent, without spin, with a whole 1s electron or half of one taken from that O and from the cell, in the meta-GGA r²SCAN or LAK. With that density held, the empty levels are found at four special k-points. A line's energy is its level, plus the cost in total energy of the whole hole in the same functional, plus one constant for each method, which puts crystalline ZnO's highest peak at 537.6 eV, the median of seven published spectra, which span 1.1 eV. Lines are Gaussians, 1 eV wide at half height, and there are no vibrations or excitations of a second electron. Everything is for 528 to 548 eV. The edge is where the cross-section first reaches 0.25 Mb, the mean energy is weighted by it, and a peak is a maximum that stands out by 3% of the highest. An initial-state shift is the depth of r²SCAN's 1s level with no hole, less the mean in the perfect cell. For that, the levels of the half of the atoms that lie furthest from the defect are aligned with the perfect cell's. The O is the hydroxyl's, or at a vacancy the one within 4 Å whose level the vacancy changes most, up or down. It's compared with the O at the same site of the perfect film. A film's spectrum would be the mean over all its O. The initial-state shifts aren't corrected for the charged defect's periodic images or background. In, Ga and Zn count as bonded to O within 2.65, 2.35 and 2.5 Å, and to H within 2.45, 2.2 and 2.25, and H to O within 1.3.", "film's_making": "The film is modelled by 7 cubic, periodic and stoichiometric cells of 150 atoms, with no surface and no hydrogen of their own. A learned potential cooled each from a melt, at 30 K/ps from 1,900 to 700 K, at no pressure. Most compositions were cooled more slowly, but those like this one then tend to crystallise. 1 more of this film's cells was dropped for beginning to crystallise. r²SCAN relaxed the cells to zero pressure, though a cube keeps a shear stress of about 1 GPa, and aged them: it put a vacancy (neutral, and +2) or a proton at each O, or a hydride beside each metal atom, relaxed, undid that and relaxed again, and kept any form that was over 0.04 eV lower with no O–O or metal–metal bond. A wider search can still find lower ones. A sputtered or ALD film isn't made so, and its structure may differ.", "known_errors": "At three sites in r²SCAN with a whole hole, a 3×3×3 mesh in place of the four k-points changed the cross-section by 1% on average, and moved the edge and peaks by at most 0.1 eV, though a faint peak can come or go. No larger cell was tried, and no second code has repeated a spectrum.", "lab_check": "Six measured peaks of crystalline β-Ga₂O₃, In₂O₃ and Mg(OH)₂ were compared with our nearest ones. On the scale that we had fixed beforehand, from the highest peaks of ZnO and MgO, r²SCAN's with a whole hole were 1.0 eV off on average, or 30% of the peaks' spacing, which misses our bar of 15%. That matched different peaks of MgO, so after seeing the spectra we set the scale here on ZnO alone. On it the miss is 0.5 eV (15%) with a whole hole in either functional, which is no fresh test. Half a hole does as well on the oxides, but gives no separate first peak in the hydroxide. The heights weren't checked, and we found no measured spectrum of a film like these or of a defect.", "series": "O K edges: oxygen vacancies in amorphous Ga–Zn oxide (Ga:Zn = 1:5)", "cell": {"name": "cell 2, site 83", "atoms_with_no_defect": "Ga12 Zn60 O78", "side_Å": 12.43, "film's_density_g/cm³": 5.27}, "charge": "+2", "metals_about_the_vacant_site_in_the_perfect_film": "GaZn2", "atoms_within_4_Å_of_the_defect_or_described_below,_by_their_numbers_in_this_cell,_xyz_in_Å": "the vacant site: 0.00 0.00 0.00; Zn 32: -0.92 -2.09 -0.07; Zn 28: 0.81 0.01 2.51; O 73: 2.38 -0.03 -1.19; Zn 37: 2.16 1.55 0.29; O 99: 1.86 -1.15 1.55; Zn 48: 2.09 -1.74 -0.27; O 90: 1.20 2.33 -1.31; Ga 3: 1.51 1.00 -2.50; O 140: -1.65 2.05 1.62; O 80: 0.69 -3.00 -0.56; O 116: -2.26 -1.73 -1.38; O 115: -1.39 -2.47 1.78; O 87: 1.89 1.65 2.27; O 95: 0.13 0.43 -3.52; O 121: -0.71 -0.01 3.60; Ga 9: -3.35 1.55 1.09; O 92: -3.57 -0.31 1.42; Zn 52: -2.23 -1.16 2.94", "about_this_form": ["The film doesn't go back once this defect is undone, so its changes include a lasting rearrangement."], "O": "atom 73", "is": "the most changed O within 4 Å", "neighbours_(and_how_many_O_each_metal_has)": "Ga at 1.88 Å (4 O), Zn at 1.96 Å (4 O), Zn at 2.09 Å (4 O), Zn at 2.18 Å (4 O)", "from_the_defect_Å": 2.66, "in_the_perfect_film": "Ga at 1.84 Å (4 O), Zn at 1.90 Å (4 O), Zn at 1.98 Å (4 O)", "moved_from_there_Å": 0.66, "initial-state_shift_in_r²SCAN_eV": 0.35, "of_which_the_change_from_the_perfect_film_eV": 0.72, "absorption_in_the_perfect_film": {"cross-section_in_Mb_at_every_0.5_eV_from_528_eV": {"r²SCAN, whole hole": "0.00 0.00 0.00 0.00 0.00 0.01 0.04 0.11 0.22 0.39 0.60 0.78 0.83 0.83 0.91 0.96 0.95 1.00 1.08 0.98 0.76 0.60 0.56 0.62 0.60 0.51 0.46 0.40 0.40 0.41 0.40 0.38 0.36 0.31 0.28 0.25 0.24 0.26 0.29 0.30 0.31", "r²SCAN, half a hole": "0.00 0.00 0.00 0.00 0.01 0.03 0.08 0.14 0.24 0.38 0.54 0.64 0.67 0.75 0.83 0.85 0.90 1.10 1.34 1.30 1.07 0.85 0.83 0.84 0.78 0.72 0.60 0.55 0.54 0.52 0.51 0.49 0.44 0.38 0.33 0.29 0.30 0.31 0.32 0.32 0.36", "LAK, whole hole": "0.00 0.00 0.00 0.00 0.00 0.01 0.05 0.12 0.24 0.44 0.64 0.80 0.80 0.79 0.88 0.94 0.94 0.98 1.04 0.94 0.72 0.58 0.56 0.62 0.57 0.48 0.43 0.38 0.38 0.39 0.38 0.36 0.34 0.30 0.27 0.25 0.24 0.27 0.29 0.30 0.30"}, "peaks_in_eV_(and_Mb)": {"r²SCAN, whole hole": "537.0 (1.08), 539.6 (0.63)", "r²SCAN, half a hole": "537.1 (1.36)", "LAK, whole hole": "533.7 (0.82), 537.0 (1.04), 539.5 (0.62)"}, "edge_eV": {"r²SCAN, whole hole": 532.11, "r²SCAN, half a hole": 532.02, "LAK, whole hole": 532.02}, "mean_energy_eV": {"r²SCAN, whole hole": 538.36, "r²SCAN, half a hole": 538.74, "LAK, whole hole": 538.29}}, "absorption_with_the_defect": {"cross-section_in_Mb_at_every_0.5_eV_from_528_eV": {"r²SCAN, whole hole": "0.00 0.00 0.00 0.00 0.00 0.00 0.02 0.08 0.28 0.61 0.94 1.06 0.90 0.81 0.87 0.86 0.80 0.81 0.77 0.70 0.69 0.61 0.55 0.53 0.50 0.47 0.48 0.52 0.55 0.57 0.55 0.49 0.44 0.41 0.39 0.38 0.36 0.35 0.33 0.31 0.33", "r²SCAN, half a hole": "0.00 0.00 0.00 0.00 0.00 0.01 0.05 0.15 0.33 0.57 0.81 0.90 0.86 0.94 1.01 0.95 0.93 0.95 0.88 0.90 0.91 0.82 0.70 0.62 0.57 0.57 0.61 0.63 0.67 0.71 0.67 0.61 0.56 0.52 0.49 0.47 0.44 0.40 0.37 0.37 0.40", "LAK, whole hole": "0.00 0.00 0.00 0.00 0.00 0.00 0.03 0.13 0.36 0.70 0.96 0.97 0.81 0.81 0.86 0.84 0.78 0.77 0.71 0.67 0.66 0.58 0.52 0.49 0.47 0.45 0.47 0.50 0.53 0.55 0.54 0.48 0.43 0.39 0.38 0.38 0.36 0.34 0.32 0.31 0.33"}, "peaks_in_eV_(and_Mb)": {"r²SCAN, whole hole": "533.4 (1.06), 535.1 (0.88), 542.6 (0.57)", "r²SCAN, half a hole": "533.4 (0.90), 535.0 (1.01), 536.3 (0.96), 537.8 (0.92), 542.5 (0.71)", "LAK, whole hole": "533.2 (1.00), 535.1 (0.86), 542.6 (0.56)"}, "edge_eV": {"r²SCAN, whole hole": 531.95, "r²SCAN, half a hole": 531.8, "LAK, whole hole": 531.8}, "mean_energy_eV": {"r²SCAN, whole hole": 538.6, "r²SCAN, half a hole": 538.88, "LAK, whole hole": 538.53}}, "change_from_the_perfect_film_eV": {"edge": {"r²SCAN, whole hole": -0.16, "r²SCAN, half a hole": -0.22, "LAK, whole hole": -0.22}, "mean energy": {"r²SCAN, whole hole": 0.24, "r²SCAN, half a hole": 0.14, "LAK, whole hole": 0.24}}, "run_times": ["r²SCAN ground state, with core levels and field gradients, in VASP, 2 runs (149 to 150 atoms): 537 to 541 s each on 16 vCPUs (AMD EPYC).", "r²SCAN single point with a core hole, and its absorption at that density, in VASP, 2 runs (149 to 150 atoms): 1,083 to 2,626 s each on 16 vCPUs (AMD EPYC, Intel Xeon).", "r²SCAN single point with half a core hole, and its absorption at that density, in VASP, 2 runs (149 to 150 atoms): 1,096 to 1,162 s each on 16 vCPUs (Intel Xeon).", "LAK single point with a core hole, and its absorption at that density, in VASP, 2 runs (149 to 150 atoms): 1,089 to 1,217 s each on 16 vCPUs (AMD EPYC, Intel Xeon).", "LAK ground state, with core levels and field gradients, in VASP, 2 runs (149 to 150 atoms): 456 to 612 s each on 16 vCPUs (AMD EPYC)."]}